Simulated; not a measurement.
{"formula": "C6H10O", "space_group": "P2_12_12_1", "property": "point defect", "of": {"defect": "C vacancy", "site": ["C", "4a", 0.2381, 0.9981, 0.7973]}, "method": {"name": "r²SCAN+rVV10 supercell at one k-point, searched from several starting structures in PBEsol, corrected for its size, and set against HSE06's band edges", "program": "VASP 6.6.1, with our DFT code for the band edges and the permittivity, and pydefect 0.10.1 for the correction"}, "notes": ["Only the nearest neighbours are listed, so longer bonds may be left out.", "The remaining notes are on the crystal's structure and ground state.", "In a crystal of molecules, the gap in r²SCAN+rVV10 was typically 35 to 45% narrower than by G₀W₀ in our tests."], "caution": "Some of these results are doubtful; see the notes after them.", "values": {"stable_charges": null, "transition_levels": null, "formation_energy_with_fermi_level_at_valence_band_top_eV": null, "formation_energy_with_fermi_level_in_mid_gap_eV": null}, "structure": {"cell": {"a": 5.166, "b": 6.993, "c": 14.673}, "sites": [["C", "4a", -0.032, 0.1717, 0.4091], ["C", "4a", 0.0591, 0.3141, 0.1106], ["C", "4a", 0.1006, 0.4845, 0.0465], ["C", "4a", 0.2381, 0.9981, 0.7973], ["C", "4a", 0.2126, 0.8164, 0.349], ["C", "4a", 0.2212, 0.177, 0.3586], ["H", "4a", 0.0952, 0.1797, 0.0747], ["H", "4a", 0.0415, -0.0048, 0.7696], ["H", "4a", 0.0295, 0.9717, 0.5123], ["H", "4a", 0.1266, 0.8196, 0.9107], ["H", "4a", 0.1449, 0.1994, 0.9039], ["H", "4a", 0.2015, 0.3204, 0.1659], ["H", "4a", 0.1328, 0.0084, 0.2383], ["H", "4a", 0.2983, 0.4927, 0.0203], ["H", "4a", 0.239, 0.6941, 0.3034], ["H", "4a", 0.266, 0.6884, 0.8211], ["O", "4a", 0.1714, 0.8121, 0.0849]], "relaxed_in": "r²SCAN+rVV10", "starting_structure": "a measured one from the Crystallography Open Database"}, "ground_state": {"method": "r²SCAN+rVV10", "program": "our DFT code", "energy_above_hull_meV_per_atom": 100, "magnetic_order": "none"}, "notes_on_the_results": {"notes": ["Charges from +2 to −2 were calculated, in a supercell of 136 atoms whose images lie 8.7 Å apart. There, at one mean-value k-point, away from Γ, VASP relaxed 16 defect structures with PBEsol, and then, with r²SCAN+rVV10, the best at each charge that the defect held. A relaxation stops, often at its first step in the second functional, once it is predicted to gain under 4 meV more in the first or 8 meV in the second, and that gain is counted. One that runs out of steps may have up to 50 meV left. The size correction (after Kumagai and Oba) uses a static permittivity of 2.8 to 3.1 by axis. Of three sites it is on the one that is lowest at a charge of 0, by 0.07 and 0.13 eV in PBEsol. Its other charges were started only there, and on another site its levels may differ. Of the six sites that C has, only three were calculated.", "The band edges are HSE06's, by our DFT code, 5.4 eV apart. Aligned by the mean electrostatic potential, HSE06's valence-band top lies 0.80 eV below r²SCAN+rVV10's, and its conduction-band bottom 0.55 eV above r²SCAN+rVV10's, whose gap is 4.05 eV with the supercell's settings. Unless it is said below, a deep level stays put while those edges move, so its depth changes by that edge's shift.", "The defect's levels aren't settled, since at a charge of +2 a run didn't finish or didn't settle, and at a charge of −2 the whole cell rearranged. Started from the same rearrangement, the perfect supercell gains nothing that matters in PBEsol, so the rearrangement is the defect's own, and reaches too far for this cell.", "The study goes on without counting those runs of the defect, so none of the numbers below is settled. That leaves no calculated state at a charge of +2 and −2, though one there may be stable. It may lie far lower, so any formation energy below may be far too high, and any charge beyond those that were calculated is a guess. The states that are counted give no level in the gap.", "At a charge of 0, one H atom nearby moves 1.2 Å, and then has 1 C at 1.09 Å, while one other H atom moves 1.2 Å, and 4 atoms have between them formed 2 C–H bonds of 1.09 Å.", "Formation energy, not settled: 0.01 eV with the Fermi level in mid-gap (0.01 eV at the valence-band top and 0.01 eV at the conduction-band bottom), with a chemical potential, counted from the element at 0 K, of 0.00 eV for C, in equilibrium with elemental C and solid CH₄ from the Materials Project. By these energies the crystal can't form from H₂ and O₂ at 1000 K and 1 bar (−0.71 eV for H and −1.10 eV for O), so, of the growths that its competing phases allow, the one that needs the least of those gases is taken, whether or not it is the best. These energies put the crystal 100 meV per atom above its competing phases of other formulas, so it is taken as level with them, which narrows the chemical potentials' range or fixes them.", "At a charge of +2 and −2 at least one starting structure didn't settle, or rearranged the whole cell, and is left out.", "These further numbers aren't settled. A state at a charge of −2 isn't counted, since the whole cell rearranged. If it is counted, then by r²SCAN+rVV10's own states, at 0 and −2, (0/−2) lies 0.27 eV below the conduction-band bottom.", "The remaining notes are on the crystal's structure and ground state.", "Its volume ends 8% smaller than in the measured structure from which it began. The calculation leaves out thermal and zero-point expansion."], "on_the_method": {"known_error": "This sort of defect wasn't checked systematically, but donors' levels deeper than 0.1 eV were 0.4 eV from measured ones on average, and anion vacancies' 0.6 eV; formation energies were 0.5 eV off for Schottky and Frenkel pairs, nearly all in halides, and a like calculation of neutral oxygen vacancies was 0.8 eV off."}}, "run_times": {"this_property": ["Our DFT code, r²SCAN single point, 2 runs (68 atoms): 6 s (24 k-points) and 18 s (72 k-points) on 16 vCPUs (AMD EPYC).", "Our DFT code, r²SCAN single point with band energies, 4 runs (68 atoms): from 8 s (24 k-points, bands at 8 k-points) to 30 s (36 k-points, bands at 4 k-points) on 16 vCPUs, summing to 84 s.", "Our DFT code, HSE06 single point with band energies (68 atoms, 18 k-points, bands at 1 k-point): 1.7 min on 16 vCPUs (AMD EPYC).", "Our DFT code, r²SCAN DFPT Γ-point phonons, permittivity and Born charges with their ground state (68 atoms, 24 k-points, further k-points of its own for the field's response): 2.2 min on 16 vCPUs (AMD EPYC).", "pydefect, finite-size charge corrections, 10 runs: 2 to 3 s each on 4 vCPUs (Intel Xeon), summing to 22 s.", "Its runs, timed or not, include those on the perfect crystal, and any on an element, but not those behind its hull of competing phases."]}}